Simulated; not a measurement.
{"film": "amorphous InGaZnO₄ of low density (4.75 g/cm³)", "defect": "an oxygen vacancy", "method": "Plane-wave PAW DFT in VASP 6.6.1, with the potentials In_d, Ga_d_GW, Zn, O and H, at 450 eV, in a periodic amorphous cell of about 72 metal atoms, made self-consistent at the one k-point (¼, ¼, ¼). Each run begins with a rough one in PBEsol, which in a charged cell gives a BRMIX warning, as it starts from neutral atoms. Every run is a single point at a structure that r²SCAN relaxed in our DFT code, in a cell that a learned potential had quenched. A defect's structure is a minimum from a search about one site. It needn't be the lowest there, nor its charge the stable one. The cell has one defect for about 100 O, and a uniform background cancels any charge. Its O are matched to the perfect film's by the least movement, which also names any vacant site, and a distance from the defect is from the nearest of that site and its H. r²SCAN and LAK are meta-GGAs, and HSE06 is a screened hybrid. A quadrupole coupling, as NMR sees it, is C_Q = eQV_zz/h, where V_zz is the largest principal value in size of the electric field gradient at the nucleus, with the atoms at rest and no spin. η is that tensor's asymmetry, from 0 to 1, and near 1 the sign of C_Q means little. Q is 2.85783 for ²H, −25.58 for ¹⁷O, 772 for ¹¹⁵In, 107 for ⁷¹Ga and 122 for ⁶⁷Zn, in mb (Pyykkö, Mol. Phys. 116, 1328, 2018), the last good to 8%. The cores are frozen, so their polarisation is left out. The atoms described are any H, any hydroxyl's O, the nearest metal to any H on metal and, where electrons are trapped, the nearby metal or pair of metals whose spheres gain most s electrons in r²SCAN. Beside an H, those must also match the metals that hold the electrons in our DFT code. If that leaves no O or no metal, the most changed one is added, which is that within 4 Å whose 1s level the defect moves most, up or down. In, Ga and Zn count as bonded to O within 2.65, 2.35 and 2.5 Å, and to H within 2.45, 2.2 and 2.25, and H to O within 1.3.", "film's_making": "The film is modelled by 8 cubic, periodic and stoichiometric cells of 168 atoms, with no surface and no hydrogen of their own. A learned potential cooled each from a melt, at 10 K/ps from 1,900 to 700 K, in a swollen box that it then released, which left it less dense, with wider voids. r²SCAN relaxed the cells to zero pressure, though a cube keeps a shear stress of about 1 GPa, and aged them: it put a vacancy (neutral, and +2) or a proton at each O, or a hydride beside each metal atom, relaxed, undid that and relaxed again, and kept any form that was over 0.04 eV lower with no O–O or metal–metal bond. A wider search can still find lower ones. A sputtered or ALD film isn't made so, and its structure may differ.", "known_errors": "Against PySCF's r²SCAN with all electrons in 11 small molecules, the gradients at In, Ga and Zn were on average 10 to 12% too small with the usual potentials, and 2 to 4% with semicore ones, which free the next s and p shells. With either they were about 4% too small at O, and 3% too large at H. In four cells of amorphous InGaZnO₄, semicore potentials raised In's by 10%, Ga's by 9% and Zn's by 4%. No value here is corrected for that. In five defects' cells with the usual potentials, a cutoff of 600 eV or four k-points moved an element's in r²SCAN by under 1% on average. No larger cell was tried, and no second code has repeated a film.", "lab_check": "Against seven measured couplings of Zn, Ga and O in crystalline oxides and hydroxides, r²SCAN's median miss was 20%, which misses our bar of 15%, LAK's 20% and HSE06's 18%. r²SCAN's were 20 to 26% too small at three Ga, 43% at the one Zn, and up to 17% too large at three O. With semicore potentials, which we tried afterwards, its median miss was 18%. We found none at In or H, or in a film.", "series": "Quadrupole couplings: oxygen vacancies in amorphous InGaZnO₄ of low density (4.75 g/cm³)", "cell": {"name": "cell 1, site 100, from a later search", "atoms_with_no_defect": "In24 Ga24 Zn24 O96", "side_Å": 13.92, "film's_density_g/cm³": 4.75}, "charge": "+2", "metals_about_the_vacant_site_in_the_perfect_film": "InGaZn2", "atoms_within_4_Å_of_the_defect_or_described_below,_by_their_numbers_in_this_cell,_xyz_in_Å": "the vacant site: 0.00 0.00 0.00; Zn 67: -0.02 1.44 1.27; Ga 26: 0.55 -2.11 -0.16; O 155: 1.42 1.66 -0.04; O 113: 1.97 -0.99 -0.40; O 79: -1.25 -1.90 -0.86; O 105: 0.89 -0.15 2.38; In 8: 1.79 0.52 -1.85; Zn 53: -1.59 -0.24 -2.14; O 137: -1.90 1.51 1.69; O 164: 0.10 -0.10 -2.97; Zn 58: 2.54 -0.69 1.40; O 99: -2.56 1.16 -1.33; O 151: 0.39 -2.68 1.54; O 156: -1.90 -1.20 2.58; Ga 46: -0.10 -1.59 3.07; In 4: -2.64 -2.20 0.86; O 90: 0.99 -3.32 -1.44; Ga 45: 3.04 2.19 0.75; O 152: 0.64 2.57 2.88", "about_this_form": ["The film doesn't go back once this defect is undone, so its changes include a lasting rearrangement."], "nuclei": [{"nucleus": "¹⁷O of atom 90", "is": "the most changed O within 4 Å", "neighbours_(and_how_many_O_each_metal_has)": "Ga at 1.82 Å (4 O), Ga at 1.85 Å (4 O), In at 2.15 Å (5 O)", "from_the_defect_Å": 3.75, "in_the_perfect_film": "Ga at 1.92 Å (4 O), Ga at 1.94 Å (5 O), Ga at 1.97 Å (4 O), In at 2.51 Å (5 O)", "moved_from_there_Å": 0.44, "in_the_perfect_film_in_r²SCAN": {"C_Q_MHz": 3.5, "η": 0.44}, "C_Q_MHz": {"r²SCAN": 4.55, "LAK": 4.26, "HSE06": 4.77}, "η": {"r²SCAN": 0.9, "LAK": 0.93, "HSE06": 0.88}}, {"nucleus": "⁶⁷Zn of atom 67", "is": "the most changed metal within 4 Å", "neighbours": "O at 1.93, 1.96, 2.08 and 2.14 Å; nearest metal In at 3.08 Å", "from_the_defect_Å": 1.91, "in_the_perfect_film": "O at 1.95, 2.05, 2.07, 2.12 and 2.13 Å; nearest metal In at 3.06 Å", "moved_from_there_Å": 0.21, "in_the_perfect_film_in_r²SCAN": {"C_Q_MHz": 18.7, "η": 0.7}, "C_Q_MHz": {"r²SCAN": -25.3, "LAK": -25.6, "HSE06": -26.7}, "η": {"r²SCAN": 0.41, "LAK": 0.42, "HSE06": 0.39}}], "other_atoms_within_4_Å": {"columns": "the atom (and its neighbours), its distance from the defect in Å, C_Q in MHz in the perfect film in r²SCAN, the same here in r²SCAN, LAK and HSE06, and η here in r²SCAN", "rows": ["Ga 26 (4 O, was 5 O) 2.18 6.1 22.0 22.0 23.0 0.47", "O 155 (InGaZn, was In2GaZn) 2.19 4.17 6.22 5.91 6.37 0.14", "O 113 (InGaZn, was In2GaZn) 2.24 2.72 5.18 4.94 5.34 0.26", "O 79 (In2GaZn) 2.43 -1.52 -1.03 -1.01 -1.03 0.63", "O 105 (InGaZn2) 2.54 3.17 -1.04 1.02 -1.11 0.90", "In 8 (5 O) 2.63 248 241 234 252 0.32", "Zn 53 (4 O) 2.67 27.7 -31.4 -31.7 -32.7 0.59", "O 137 (InGaZn, was In2GaZn) 2.95 -2.93 4.14 3.84 4.32 0.65", "O 164 (InGaZn) 2.97 4.14 5.08 4.72 5.29 0.21", "Zn 58 (4 O) 2.98 29.3 33.5 34.2 34.0 0.21", "O 99 (InGaZn2) 3.11 3.28 3.83 3.58 4.02 0.33", "O 151 (InGa2, was InGa2Zn) 3.12 -3.09 -3.79 -3.58 -3.93 0.90", "O 156 (InGa2) 3.42 6.23 5.93 5.58 6.12 0.12", "Ga 46 (5 O) 3.46 17.2 -20.4 -20.6 -21.1 0.45", "In 4 (4 O) 3.55 -360 -361 -357 -388 0.58", "Ga 45 (4 O) 3.82 -13.4 -13.4 -13.4 -13.7 0.52", "O 152 (In3Zn) 3.91 -3.07 2.73 2.44 2.93 0.37"]}, "run_times": ["r²SCAN ground state, with core levels and field gradients, in VASP, 2 runs (167 to 168 atoms): 621 to 685 s each on 16 vCPUs (AMD EPYC, Intel Xeon).", "LAK ground state, with core levels and field gradients, in VASP (167 atoms): 925 s on 16 vCPUs (Intel Xeon).", "HSE06 ground state, with core levels and field gradients, in VASP (167 atoms): 2,864 s on 16 vCPUs (Intel Xeon)."]}